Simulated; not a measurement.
{"formula": "Y3MgSc3Se8", "space_group": "R-3m", "property": "electric field gradients and quadrupole couplings", "method": {"name": "r²SCAN", "program": "dft", "known_error": "In our tests on 74 crystals, 83 quadrupole couplings of various elements lay typically 10% from the measured ones, and within 25% four times in five, though small ones can be far off."}, "notes": ["The gradients are for atoms at rest. Vzz is the tensor's principal value of largest size. A coupling is the size of eQVzz/h, for the isotope's tabulated quadrupole moment Q (Stone, IAEA, INDC(NDS)-0833, 2021). A site's number counts its element's sites in the structure's order."], "caution": "Some of these results are doubtful; see the notes after them.", "structure": {"cell": {"a": 7.879, "c": 19.471}, "sites": [["Y", "9d", 0.5, 0, 0.5], ["Mg", "3a", 0, 0, 0], ["Sc", "9e", 0.5, 0, 0], ["Se", "6c", 0, 0, 0.255], ["Se", "18h", 0.166, 0.834, 0.5879]], "relaxed_in": "r²SCAN", "starting_structure": "a calculated one from the Alexandria database"}, "values": {"sites": {"Y": {"Vzz_1e21_V_per_m2": 0.61, "asymmetry": 0.78}, "Mg": {"Vzz_1e21_V_per_m2": 0.07, "asymmetry": 0.0, "isotope": "25Mg", "quadrupole_coupling_size_MHz": 0.313, "highest_NQR_line_MHz": 0.094}, "Sc": {"Vzz_1e21_V_per_m2": -0.18, "asymmetry": 0.06, "Vzz_axis": "towards a neighbouring Se", "isotope": "45Sc", "quadrupole_coupling_size_MHz": 0.956, "highest_NQR_line_MHz": 0.205}, "Se1": {"Vzz_1e21_V_per_m2": 0.3, "asymmetry": 0.0}, "Se2": {"Vzz_1e21_V_per_m2": -3.41, "asymmetry": 0.1}}}, "ground_state": {"method": "r²SCAN", "program": "dft", "energy_above_hull_meV_per_atom": 24, "magnetic_order": "none"}, "notes_on_the_results": {"notes": ["At Sc, a coarser mesh of k-points changes the gradient by 7%.", "Among the atoms of Sc, Vzz lies along 3 different directions.", "At Y, Mg, Se1 and Se2, a coarser mesh of k-points may change the gradient by up to a quarter, or by 0.04 × 10²¹ V/m² where it is small."]}, "run_times": {"this_property": ["r²SCAN single point with electric field gradients, 2 runs (15 atoms): 13 s (320 k-points) and 14 s (8×8×8 k-mesh) on 16 vCPUs (AMD EPYC)."]}}